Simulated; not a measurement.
{"formula": "NaBrO2·3H2O", "space_group": "P-1", "property": "dielectric response", "method": {"name": "r²SCAN perturbation theory for the field, and r²SCAN+rVV10 finite displacements for the vibrations, at 0 K", "program": "dft"}, "notes": ["Harmonic stretches of bonds to H lie several per cent above the real ones.", "Any group that turns in the real crystal, and would add to the static permittivity, is held here in one orientation.", "The indices and the reflectance, at normal incidence, hold well below the gap and above the vibrations, and the polarisability is by Clausius and Mossotti's relation. A single permittivity is a mean over directions, and the single index and the reflectance follow from the mean electronic permittivity. The principal indices are listed lowest first, and the birefringence is their spread.", "Tensors have x along a and y in the plane of a and b, and a Born tensor is that of the atom at its site's listed position, with a row for each direction of the field. An element's sites are numbered in the structure's order.", "The listed frequencies are harmonic, at Γ and transverse, with each degenerate set given once. Stability away from Γ wasn't calculated.", "The remaining notes are on the crystal's structure and ground state.", "The gap in r²SCAN+rVV10 is typically 20 to 30% too narrow, by our tests."], "structure": {"cell": {"a": 5.262, "b": 6.392, "c": 8.77, "alpha": 72.18, "beta": 86.57, "gamma": 69.93}, "sites": [["Na", "2i", 0.2313, 0.0455, 0.0993], ["H", "2i", 0.0929, 0.9233, 0.6491], ["H", "2i", 0.1197, 0.8264, 0.4326], ["H", "2i", 0.2009, 0.1712, 0.7613], ["H", "2i", 0.2412, 0.5947, 0.0635], ["H", "2i", 0.3036, 0.3721, 0.7611], ["H", "2i", 0.3646, 0.7283, 0.9167], ["Br", "2i", 0.3728, 0.3376, 0.3804], ["O", "2i", 0.0097, 0.9259, 0.3336], ["O", "2i", 0.2181, 0.7523, 0.99], ["O", "2i", 0.3005, 0.6521, 0.6168], ["O", "2i", 0.3184, 0.2116, 0.8216], ["O", "2i", 0.3235, 0.3185, 0.1934]], "relaxed_in": "r²SCAN+rVV10", "starting_structure": "a calculated one from the Materials Project"}, "values": {"static_permittivity": 4.74, "electronic_permittivity": 2.4, "ionic_permittivity": 2.34, "refractive_index": 1.55, "principal_refractive_indices": [1.498, 1.532, 1.613], "birefringence": 0.115, "reflectance_below_the_gap": 0.046, "electronic_polarisability_Å3_per_formula_unit": 9.99, "static_permittivity_tensor": [[4.39, 0.37, 0.13], [0.37, 5.53, -0.11], [0.13, -0.11, 4.31]], "electronic_permittivity_tensor": [[2.46, 0.04, 0.12], [0.04, 2.26, 0.07], [0.12, 0.07, 2.46]], "born_charges_e": [{"site": "Na", "mean": 1.1, "tensor": [[1.08, 0.06, 0.03], [0.02, 1.1, 0.02], [0.05, 0.09, 1.13]]}, {"site": "H1", "mean": 0.57, "tensor": [[0.45, -0.42, -0.08], [-0.22, 0.99, 0.03], [-0.03, -0.06, 0.28]]}, {"site": "H2", "mean": 0.6, "tensor": [[0.58, -0.25, 0.48], [-0.13, 0.43, -0.22], [0.26, -0.25, 0.8]]}, {"site": "H3", "mean": 0.58, "tensor": [[0.74, 0.25, 0.19], [0.26, 0.55, 0.18], [0.19, 0.2, 0.45]]}, {"site": "H4", "mean": 0.62, "tensor": [[0.32, -0.06, 0.06], [0.07, 0.59, -0.34], [-0.11, -0.69, 0.95]]}, {"site": "H5", "mean": 0.54, "tensor": [[0.47, 0.29, -0.27], [0.19, 0.69, -0.27], [-0.14, -0.19, 0.47]]}, {"site": "H6", "mean": 0.51, "tensor": [[0.47, -0.05, -0.16], [-0.17, 0.35, 0.14], [-0.42, 0.15, 0.71]]}, {"site": "Br", "mean": 1.17, "tensor": [[1.56, 0.29, 0.51], [0.22, 0.69, 0.36], [0.63, 0.43, 1.26]]}, {"site": "O1", "mean": -1.17, "tensor": [[-1.22, 0.24, -0.26], [0.02, -1.26, 0.09], [-0.17, 0.13, -1.04]]}, {"site": "O2", "mean": -1.07, "tensor": [[-0.88, 0.03, 0.02], [0.01, -0.92, 0.08], [0.26, 0.28, -1.42]]}, {"site": "O3", "mean": -1.23, "tensor": [[-1.61, 0.12, -0.09], [-0.08, -1.14, 0.08], [-0.59, 0.06, -0.95]]}, {"site": "O4", "mean": -1.06, "tensor": [[-1.09, -0.28, 0.07], [-0.21, -1.13, 0.02], [0, -0.03, -0.97]]}, {"site": "O5", "mean": -1.16, "tensor": [[-0.88, -0.22, -0.49], [0.01, -0.92, -0.18], [0.07, -0.13, -1.68]]}], "infrared_active_frequencies_cm-1": [42, 73, 98, 115, 155, 165, 191, 196, 219, 233, 252, 257, 284, 290, 326, 339, 607, 660, 676, 682, 700, 737, 743, 771, 801, 827, 841, 1606, 1644, 1693, 3292, 3340, 3421, 3460, 3492, 3547], "permittivity_that_each_adds": [0.44, 0.12, 0.09, 0.13, 0.08, 0.08, 0.07, 0.04, 0.04, 0.32, 0.11, 0.15, 0.0, 0.04, 0.08, 0.03, 0.02, 0.08, 0.07, 0.05, 0.01, 0.03, 0.01, 0.02, 0.05, 0.03, 0.05, 0.0, 0.01, 0.0, 0.02, 0.01, 0.02, 0.0, 0.01, 0.01], "other_optical_frequencies_cm-1": [55, 70, 78, 96, 108, 134, 144, 148, 169, 187, 202, 206, 233, 244, 247, 263, 304, 332, 351, 591, 596, 660, 675, 693, 705, 728, 745, 759, 853, 857, 1695, 1696, 1713, 3282, 3365, 3376, 3456, 3494, 3536], "highest_polar_longitudinal_frequency_cm-1": 3579}, "ground_state": {"method": "r²SCAN+rVV10", "program": "dft", "energy_above_hull_meV_per_atom": 70, "magnetic_order": "none"}, "notes_on_the_results": {"notes": ["Of the 2.34 that the ions add to the mean permittivity, 0.44 comes from the vibration at 42 cm⁻¹ (kinetic energy 53% Br, 32% O and 13% Na) and 0.32 from that at 233 cm⁻¹ (63% O and 33% Na). The polar vibrations' mean frequency, weighted by what each adds and taken over inverse squares, is 86 cm⁻¹.", "The lowest optical vibration's kinetic energy is 53% Br, 32% O and 13% Na, and the highest one's 94% H.", "The structure's symmetry forbids piezoelectricity."], "on_the_method": {"known_error": "In our tests against measurements, in r²SCAN, electronic permittivities of main-group and closed-shell compounds were typically 4% too high (65 crystals), and static ones under 20 were 4% off (85, mostly measured at room temperature), but no tested crystal was molecular or hydrogen-bonded."}}, "run_times": {"this_property": ["r²SCAN+rVV10 finite-difference Γ-point phonons with their ground state (26 atoms, 60 k-points): 4.6 min on 16 vCPUs (AMD EPYC).", "r²SCAN DFPT permittivity and Born charges with their ground state (26 atoms, 60 k-points, further k-points of its own for the field's response): 17 s on 16 vCPUs (AMD EPYC).", "Together these used 78 vCPU-minutes."]}}